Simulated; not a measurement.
{"formula": "Zr6Co7Al16", "space_group": "Fm-3m", "property": "magnetic ground state among collinear orders", "method": {"name": "r²SCAN", "program": "dft", "known_error": "On metals of V to Ni other than oxides and halides in our tests, it told rightly whether a magnet has a net moment or is an antiferromagnet in 82 of 96, made strong magnets' net moments 14% too large on average, and gave moments to 13 of 22 that have no magnetic order. Its competing phases and elements may have used one too. Put on one zero, their energies agreed within 0.13 meV per atom in nine of ten, but about one magnetic run in fifty ended in another state."}, "notes": ["The moments are spins alone, and a site's is that within a sphere whose radius is about 0.4 of its atom's shortest bond.", "A label such as Co1 counts that element's sites, in the structure's order.", "Moments that are too large can reverse the polarisation's sign, as they do in iron.", "r²SCAN puts the magnetic metals Cr, Fe and Co too low in energy beside many of their compounds, so one that has been made can seem unstable, most of all where that element is among its competing phases.", "In our tests r²SCAN made most magnetic metals' net moments too large, a few by over half. A weak moment can be several times too large, and even a large one may not be real."], "caution": "Some of these results are doubtful; see the notes after them.", "values": {"magnetic_order": "ferrimagnetic", "kind_of_order_is_decided_in_this_method": true, "net_moment_μB_per_formula_unit": 7.31, "magnetisation_T": 0.2, "site_moments_μB": {"Zr": 0.28, "Co1": -0.69, "Co2": 0.84}, "spin_polarisation_at_fermi_level_percent": -36, "list_of_orders": [{"order": "the ground state's order (spins opposed in all of the Co1–Co2 pairs at 4.24 Å, none of the Co2–Co2 pairs at 4.24 Å and none at 6.00 Å)", "energy_meV_per_magnetic_atom": 0}, {"order": "spins opposed in 2/3 of the Co1–Co2 pairs at 4.24 Å, half of the Co2–Co2 pairs at 4.24 Å and 5/9 at 6.00 Å (0.3 to 0.8 μB on Co)", "energy_meV_per_magnetic_atom": 49}, {"order": "spins opposed in 2/3 of the Co2–Co2 pairs at 4.24 Å and 4/9 at 6.00 Å (0.6 μB on only 6/7 of the Co)", "energy_meV_per_magnetic_atom": 64}]}, "structure": {"cell": {"a": 12.005}, "sites": [["Zr", "24e", 0.3009, 0, 0], ["Co", "4a", 0, 0, 0], ["Co", "24d", 0, 0.25, 0.25], ["Al", "32f", 0.1184, 0.1184, 0.1184], ["Al", "32f", 0.3332, 0.3332, 0.3332]], "relaxed_in": "r²SCAN", "starting_structure": "a calculated one from the Materials Project"}, "ground_state": {"method": "r²SCAN", "program": "dft", "energy_above_hull_meV_per_atom": 4}, "notes_on_the_results": {"notes": ["By their coarse meshes of k-points, the list's energies can be several meV off.", "The polarisation is averaged over about 0.1 eV, and is negative since it favours the minority spin.", "Spins are opposed in all of the Co1–Co2 pairs at 4.24 Å and in none of the Co2–Co2 pairs at 4.24 Å.", "This is the lowest state found from 14 collinear starts. The list's distances and energies, per Co, are from rougher runs with fewer k-points, on the structure relaxed from parallel spins. Some spins of a parallel start turned over by themselves, so there is no relaxed parallel state to compare with. The list leaves out further states, from +64 up."]}}